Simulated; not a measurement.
{"material": "amorphous Si₃N₄", "defect": "Ir in place of Si", "method": "These results are calculated by density functional theory, in the hybrid HSE06 unless a key names another functional. The film is modelled by 6 periodic cells, with no surface, which were chosen from 32 for a low energy, a wide gap and few dangling bonds. First learned NEP potentials quenched them from the melt at about 20 K/ps and a chosen density, with springs against gas molecules, and the learned PET-MAD-S 1.6 annealed those. r²SCAN then aged each by keeping whichever of over 100 local disturbances lowered it, and r²SCAN+rVV10 relaxed it to zero stress. Plain r²SCAN then relaxed its atoms once more. Each site is a random Si atom of a cell. The film only relaxes about the defect, and isn't melted or annealed with it, so an impurity that was there during growth may be bonded otherwise. Our plane-wave PAW DFT code relaxed each charge at fixed volume and spin, first in r²SCAN (500 eV) from distorted starts and from the neighbouring charges' structures, and then in HSE06 (450 eV) from the best of those, at Γ. Spin–orbit coupling and zero-point motion are left out. Charged cells have Kumagai and Oba's correction, and vertical levels that of Gake et al., both in our own code, with the film's dielectric constants from perturbation theory in r²SCAN, at Γ in one to three of its cells.", "known_error": "In our tests, mostly on vacancies, H and main-group guests in oxides and nitrides, a site's thermodynamic level in HSE06 moved by 0.05 eV in VASP at the same structures (root mean square), by 0.2 in a cell four times as large, and by 0.2 with 60% more starts, which moved a mean of six sites by 0.1. Most hardly moved, and a few by 1 eV or more. Those starts moved HSE06's vertical levels by 0.4 eV, and formation energies in both HSE06 and r²SCAN by 0.2, apart from two sites in Si₃N₄. Where we compared them, HSE06's gaps of such cells lay from about 1.5 eV under measured ones (SiO₂ and AlN) to about 1 over (Nb₂O₅), so whether a level near an edge is in a real film's gap isn't settled.", "check_against_measurements": "We found no measured level of an identified defect in an amorphous nitride. In HSE06, eleven vertical levels in amorphous oxides were 0.9 eV from measured absorption, photoemission and detrapping energies (root mean square), which misses our bar of 0.6, though an absorption also has the attraction that these leave out. The error in a change was 1.2 eV, against 2.1 for predicting none. HSE06's thermodynamic levels in two silicate glasses failed against redox potentials in melts: under 80% of pairs were in order, and changes were worse than predicting none. A melt compensates each charge and these cells don't, and the errors follow the defect's charge, by about 1 eV for each unit.", "definitions": "A level is the Fermi level at which two relaxed charges are equal in energy, whatever barrier lies between them. A vertical level keeps the atoms of its first charge, and has no attraction between electron and hole. Each method's edges are its own highest filled and lowest empty levels of the same cell with nothing added. They can be tail states, and they and the film's own traps can lie on the miscoordinated atoms that a fast quench leaves. U is the level at which a charge gains an electron less that at which it loses one. It is given only at sites where every carrier is on or beside the defect, and the spin on the Ir changes in both steps with no bond between anions made or broken, so its mean needn't be the difference of the mean levels. A carrier counts as spread if under about half of it lies in a sphere of 15 atoms' volume. So small a cell can't hold a shallow, hydrogen-like state. A state with no unpaired electron is spin-restricted. Each method has its own state of each charge, which is the lowest that it found, except that one with a spread carrier has to be 0.7 eV lower to count, and one with a carrier trapped elsewhere 0.5 eV. Charges that weren't tried can be lower, as the film itself can trap further carriers. A bond is any contact within 0.45 Å of the covalent radii's sum that no third atom bridges at over 80°. Formation energies have the Fermi level at the method's own valence edge, and exchange atoms with fcc Ir and Si. They leave out what the glass itself gained, where undoing the defect shows a gain. If the Ir held all the change, its formal valence would be the charge plus 4. An atom's spin or share is that in its Voronoi cell.", "charges_tried": ["+1", "0", "−1", "−2", "−3"], "site": "1 of 6", "place_angstrom": [6.89, 6.89, 5.23], "bonds_of_the_Si_that_was_there_in_r2scan": "N at 1.71, N at 1.71, N at 1.73, N at 1.78 Å", "the_host_cells_atoms_by_number_of_bonds_in_r2scan": {"N": {"2": 2, "3": 59, "4": 3}, "Si": {"4": 47, "5": 1}}, "structure_before_relaxing_made_from_the_r2scan_host": {"lattice_angstrom": [[10.575, -0.064, 0.261], [-0.064, 10.598, 0.263], [0.263, 0.264, 11.013]], "positions_angstrom": {"N1": [5.86, 10.84, 11.1], "N2": [1.04, 10.21, 10.11], "N3": [1.37, 6.85, 0.72], "N4": [6.43, 2.37, 1.78], "N5": [6.8, 9.66, 8.43], "N6": [8.39, 6.2, 10.45], "N7": [9.11, 1.7, 3.11], "N8": [3.41, 5.21, 10.64], "N9": [2.42, 2.71, 6.55], "N10": [6.67, 8.37, 11.04], "N11": [2.14, 8.82, 8.37], "N12": [4.31, 4.57, 7.54], "N13": [10.57, 7.93, 3.21], "N14": [2.46, 6.14, 8.75], "N15": [5.8, 4.85, 0.33], "N16": [7.61, 4.13, 3.67], "N17": [10.26, 10.36, 1.89], "N18": [6.0, 1.8, 7.98], "N19": [4.03, 0.7, 6.29], "N20": [7.78, 2.88, 6.27], "N21": [1.61, 2.52, 3.01], "N22": [7.38, 2.46, 10.07], "N23": [0.66, 5.0, 5.82], "N24": [8.38, 9.47, 3.97], "N25": [6.26, 0.21, 5.34], "N26": [8.85, 6.24, 7.53], "N27": [10.48, 2.3, 5.57], "N28": [8.78, 1.52, 8.12], "N29": [8.35, 6.68, 4.36], "N30": [3.2, 0.76, 8.81], "N31": [2.04, 1.33, 0.42], "N32": [7.31, 10.53, 1.84], "N33": [10.16, 8.44, 5.83], "N34": [1.06, 0.19, 6.83], "N35": [1.49, 5.61, 3.24], "N36": [4.04, 6.52, 1.69], "N37": [0.43, 5.0, 10.42], "N38": [5.37, 7.15, 4.33], "N39": [10.44, 2.09, 10.45], "N40": [3.53, 3.65, 1.97], "N41": [6.86, 6.54, 2.11], "N42": [10.54, 3.8, 8.13], "N43": [7.3, 8.27, 6.18], "N44": [0.49, 6.99, 7.58], "N45": [6.46, 5.39, 5.93], "N46": [9.54, 5.72, 2.01], "N47": [3.12, 4.54, 4.73], "N48": [3.68, 8.89, 10.78], "N49": [2.29, 3.32, 9.22], "N50": [8.63, 10.54, 10.34], "N51": [7.07, 4.43, 8.45], "N52": [9.64, 9.11, 8.41], "N53": [4.94, 8.86, 2.1], "N54": [4.69, 2.59, 10.42], "N55": [8.99, 0.14, 5.95], "N56": [4.15, 0.78, 2.23], "N57": [5.3, 2.98, 5.49], "N58": [2.66, 7.0, 5.89], "N59": [3.76, 9.32, 4.57], "N60": [6.28, 6.78, 8.38], "N61": [2.3, 9.06, 2.24], "N62": [4.75, 8.52, 6.75], "N63": [8.3, 3.71, 0.99], "N64": [0.56, 10.64, 4.13], "Si65": [5.8, 1.62, 9.67], "Si66": [0.72, 9.53, 2.73], "Si67": [7.63, 9.87, 5.49], "Si68": [2.42, 4.09, 3.21], "Si69": [3.72, 9.75, 2.94], "Si70": [4.95, 8.96, 0.35], "Si71": [2.12, 7.3, 7.59], "Si72": [2.7, 9.78, 9.67], "Si73": [0.77, 0.85, 11.01], "Si74": [4.17, 4.9, 0.93], "Si75": [7.39, 2.81, 8.03], "Si76": [10.58, 10.13, 5.98], "Si77": [8.92, 1.62, 9.87], "Si78": [9.34, 8.07, 4.35], "Si79": [0.84, 3.38, 6.35], "Si80": [9.26, 5.02, 0.46], "Si81": [5.87, 5.29, 7.54], "Si82": [10.4, 5.42, 7.49], "Si83": [5.35, 7.23, 2.63], "Si84": [7.79, 5.95, 8.82], "Si85": [7.97, 2.89, 2.5], "Si86": [0.63, 3.56, 9.45], "Si87": [6.81, 3.87, 5.22], "Si88": [6.26, 8.34, 7.6], "Si89": [1.91, 5.74, 4.95], "Si90": [9.7, 7.76, 7.34], "Si91": [5.56, 1.5, 6.33], "Si92": [8.32, 10.19, 8.65], "Si93": [6.71, 3.36, 0.37], "Si94": [8.81, 0.06, 2.5], "Si95": [3.34, 4.7, 8.97], "Si96": [7.46, 9.94, 11.36], "Si97": [8.1, 5.7, 3.0], "Si98": [3.16, 2.06, 9.98], "Si99": [0.45, 6.52, 2.19], "Si100": [6.74, 6.39, 0.4], "Si101": [1.89, 6.0, 10.43], "Si102": [9.05, 1.78, 6.37], "Si103": [2.88, 2.01, 1.82], "Si104": [3.81, 3.69, 6.05], "Si105": [0.2, 1.76, 3.68], "Si106": [4.66, 10.0, 5.84], "Si107": [2.61, 1.06, 7.12], "Si108": [0.65, 9.73, 8.48], "Si109": [2.79, 7.73, 1.17], "Si110": [4.08, 7.78, 5.33], "Si111": [5.81, 0.81, 1.54], "Ir112": [6.89, 6.89, 5.23]}}, "gap_in_hse06_ev": 4.44, "gap_in_r2scan_ev": 3.48, "levels": [{"charges": "+1/0", "above_valence_edge_in_hse06_ev": 0.76, "below_conduction_edge_in_hse06_ev": 3.67, "above_valence_edge_in_r2scan_ev": 0.32}, {"charges": "0/−1", "above_valence_edge_in_hse06_ev": 1.58, "below_conduction_edge_in_hse06_ev": 2.86, "above_valence_edge_in_r2scan_ev": 1.12}, {"charges": "−1/−2", "above_valence_edge_in_hse06_ev": 2.85, "below_conduction_edge_in_hse06_ev": 1.59, "above_valence_edge_in_r2scan_ev": 2.2}, {"charges": "−2/−3", "above_valence_edge_in_hse06_ev": 3.52, "below_conduction_edge_in_hse06_ev": 0.92, "above_valence_edge_in_r2scan_ev": 2.85}], "vertical_levels": [{"from_charge": "+1", "to_charge": "0", "above_valence_edge_in_hse06_ev": 1.8, "below_conduction_edge_in_hse06_ev": 2.63}, {"from_charge": "0", "to_charge": "+1", "above_valence_edge_in_hse06_ev": -0.1, "below_conduction_edge_in_hse06_ev": 4.54, "notes_on_hse06": ["Here it lies within the valence band."]}, {"from_charge": "0", "to_charge": "−1", "above_valence_edge_in_hse06_ev": 2.4, "below_conduction_edge_in_hse06_ev": 2.04}, {"from_charge": "−1", "to_charge": "0", "above_valence_edge_in_hse06_ev": 0.81, "below_conduction_edge_in_hse06_ev": 3.62}, {"from_charge": "−1", "to_charge": "−2", "above_valence_edge_in_hse06_ev": 3.67, "below_conduction_edge_in_hse06_ev": 0.76}, {"from_charge": "−2", "to_charge": "−1", "above_valence_edge_in_hse06_ev": 1.99, "below_conduction_edge_in_hse06_ev": 2.45}, {"from_charge": "−2", "to_charge": "−3", "above_valence_edge_in_hse06_ev": 4.63, "below_conduction_edge_in_hse06_ev": -0.2, "notes_on_hse06": ["Here it lies within the conduction band."]}, {"from_charge": "−3", "to_charge": "−2", "above_valence_edge_in_hse06_ev": 2.38, "below_conduction_edge_in_hse06_ev": 2.06}], "u_by_charge_in_hse06_ev": {"0": 0.81, "−1": 1.27, "−2": 0.67}, "states_in_hse06": [{"charge": "+1", "unpaired_electrons": 0, "carriers": "on or beside the defect", "lowest_of_the_charges_tried_at_fermi_levels": "below 0.76 eV", "formation_energy_in_r2scan_ev": 6.3, "correction_included_in_hse06_ev": 0.41, "bonds_of_the_added_Ir": "N at 1.83, N at 1.86, N at 1.95, N at 1.96 Å", "other_minima": [{"uncorrected_energy_over_this_in_hse06_ev": 0.52, "unpaired_electrons": 2, "carriers": "some trapped elsewhere in the film"}], "unpaired_electrons_tried_in_either_method": [0, 2, 4], "starts": {"HSE06": 2, "r²SCAN": 17}, "largest_force_ev_per_angstrom": 0.04, "relaxed_positions_of_atoms_that_moved_over_0.15_angstrom": {"N38": [5.11, 7.1, 4.23], "N43": [7.53, 8.36, 6.29], "N62": [4.9, 8.45, 6.61], "Si110": [3.93, 7.83, 5.31], "Ir112": [6.64, 6.96, 5.26]}}, {"charge": "0", "unpaired_electrons": 1, "carriers": "on or beside the defect", "lowest_of_the_charges_tried_at_fermi_levels": "above 0.76 eV and below 1.58 eV", "formation_energy_in_r2scan_ev": 6.62, "bonds_of_the_added_Ir": "N at 1.92, N at 1.99, N at 2.00, N at 2.01, N at 2.37 Å", "atoms_with_most_spin": [{"atom": "Ir112", "spin": 0.55}, {"atom": "N38", "spin": 0.16, "from_the_added_atom_angstrom": 2.0, "bonds": "Si at 1.68, Si at 1.70, Ir at 1.99 Å"}, {"atom": "N45", "spin": 0.14, "from_the_added_atom_angstrom": 1.9, "bonds": "Si at 1.72, Si at 1.73, Ir at 1.92 Å"}], "unpaired_electrons_tried_in_either_method": [1, 3, 5], "starts": {"HSE06": 1, "r²SCAN": 11}, "largest_force_ev_per_angstrom": 0.042, "relaxed_positions_of_atoms_that_moved_over_0.15_angstrom": {"N14": [2.31, 6.08, 8.71], "N38": [5.03, 6.93, 4.2], "N43": [7.73, 8.4, 6.43], "N44": [0.38, 7.08, 7.57], "N55": [9.13, 0.25, 5.91], "N62": [5.07, 8.38, 6.5], "Si67": [7.79, 9.96, 5.54], "Si88": [6.41, 8.34, 7.66], "Si90": [9.53, 7.83, 7.24], "Si106": [4.8, 9.97, 5.76], "Ir112": [6.68, 7.13, 5.28]}}, {"charge": "−1", "unpaired_electrons": 0, "carriers": "on or beside the defect", "lowest_of_the_charges_tried_at_fermi_levels": "above 1.58 eV and below 2.85 eV", "formation_energy_in_r2scan_ev": 7.74, "correction_included_in_hse06_ev": 0.02, "bonds_of_the_added_Ir": "N at 1.99, N at 2.03, N at 2.04, N at 2.11, N at 2.28 Å", "other_minima": [{"uncorrected_energy_over_this_in_hse06_ev": 0.52, "unpaired_electrons": 2}], "unpaired_electrons_tried_in_either_method": [0, 2, 4], "starts": {"HSE06": 2, "r²SCAN": 17}, "largest_force_ev_per_angstrom": 0.031, "relaxed_positions_of_atoms_that_moved_over_0.15_angstrom": {"N14": [2.3, 6.08, 8.7], "N19": [4.12, 0.57, 6.32], "N36": [4.02, 6.53, 1.52], "N38": [4.93, 6.78, 4.17], "N43": [7.8, 8.41, 6.48], "N44": [0.37, 7.1, 7.56], "N45": [6.32, 5.39, 5.88], "N55": [9.14, 0.27, 5.91], "N62": [5.1, 8.36, 6.47], "Si67": [7.81, 9.96, 5.57], "Si88": [6.44, 8.32, 7.65], "Si90": [9.5, 7.84, 7.23], "Si106": [4.81, 9.95, 5.75], "Ir112": [6.67, 7.25, 5.26]}}, {"charge": "−2", "unpaired_electrons": 1, "carriers": "on or beside the defect", "lowest_of_the_charges_tried_at_fermi_levels": "above 2.85 eV and below 3.52 eV", "formation_energy_in_r2scan_ev": 9.93, "correction_included_in_hse06_ev": 0.44, "bonds_of_the_added_Ir": "N at 2.04, N at 2.08, N at 2.15, N at 2.16, N at 2.23 Å", "atoms_with_most_spin": [{"atom": "Ir112", "spin": 0.56}, {"atom": "N45", "spin": 0.13, "from_the_added_atom_angstrom": 2.2, "bonds": "Si at 1.66, Si at 1.66, Ir at 2.15 Å"}], "unpaired_electrons_tried_in_either_method": [1, 3], "starts": {"HSE06": 1, "r²SCAN": 15}, "largest_force_ev_per_angstrom": 0.046, "relaxed_positions_of_atoms_that_moved_over_0.15_angstrom": {"N14": [2.29, 6.08, 8.7], "N19": [4.11, 0.57, 6.32], "N36": [4.03, 6.54, 1.5], "N38": [4.86, 6.76, 4.15], "N43": [7.82, 8.41, 6.54], "N44": [0.37, 7.1, 7.55], "N55": [9.12, 0.25, 5.89], "N62": [5.06, 8.38, 6.51], "Si67": [7.78, 9.9, 5.54], "Si88": [6.43, 8.31, 7.66], "Si90": [9.48, 7.84, 7.22], "Si106": [4.81, 9.94, 5.75], "Ir112": [6.61, 7.39, 5.25]}}, {"charge": "−3", "unpaired_electrons": 0, "carriers": "on or beside the defect", "lowest_of_the_charges_tried_at_fermi_levels": "above 3.52 eV", "formation_energy_in_r2scan_ev": 12.78, "correction_included_in_hse06_ev": 1.25, "bonds_of_the_added_Ir": "N at 2.04, N at 2.11, N at 2.18, N at 2.20, N at 2.33, Si at 2.43 Å", "unpaired_electrons_tried_in_either_method": [0, 2, 4], "starts": {"HSE06": 1, "r²SCAN": 15}, "largest_force_ev_per_angstrom": 0.046, "relaxed_positions_of_atoms_that_moved_over_0.15_angstrom": {"N5": [6.7, 9.67, 8.61], "N14": [2.31, 6.09, 8.72], "N19": [4.09, 0.56, 6.32], "N24": [8.56, 9.53, 3.94], "N36": [4.04, 6.55, 1.52], "N38": [4.88, 6.81, 4.16], "N43": [7.83, 8.4, 6.66], "N44": [0.36, 7.08, 7.56], "N62": [5.03, 8.4, 6.56], "Si88": [6.42, 8.29, 7.71], "Si90": [9.46, 7.82, 7.24], "Si97": [8.04, 5.78, 3.14], "Si106": [4.82, 9.94, 5.75], "Ir112": [6.6, 7.55, 5.28]}}]}